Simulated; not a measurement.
{"formula": "Bi(CO3)F", "space_group": "P-62m", "property": "large polarons", "method": {"name": "r²SCAN, by Fröhlich's model and Feynman's solution of it, from the band masses, the Born charges and the vibrations at Γ", "program": "dft", "known_error": "In our tests on six simple semiconductors and halides, the electrons' coupling lay within 20% of the value that follows from measurements in five (listed by Devreese, arXiv:cond-mat/0004497) and was half of it in CuCl (whose measured phonon we took from memory), and holes, edges of d or f bands and compounds of Pb, Bi or Po weren't tested."}, "notes": ["The values leave out spin–orbit coupling.", "The remaining notes are on the crystal's structure and ground state.", "With spin–orbit coupling a gap in r²SCAN is usually too narrow, so it needn't be nearer the real one than the gap without."], "caution": "Some of these results are doubtful; see the notes after them.", "values": {"electron_frohlich_coupling": null, "electron_polaron_binding_meV": null, "electron_polaron_mass_m_e": null, "hole_frohlich_coupling": null, "hole_polaron_binding_meV": null, "hole_polaron_mass_m_e": null, "mean_longitudinal_polar_phonon_meV": null}, "structure": {"cell": {"a": 7.118, "c": 4.836}, "sites": [["Bi", "3f", 0.3235, 0, 0], ["C", "3g", 0.6077, 0, 0.5], ["O", "3g", 0.4258, 0, 0.5], ["O", "6i", 0.6931, 0, 0.2677], ["F", "1a", 0, 0, 0], ["F", "2c", "1/3", "2/3", 0]], "relaxed_in": "r²SCAN", "starting_structure": "a guess, made by putting other elements into another crystal's structure, and relaxing or resizing it with learned potentials"}, "ground_state": {"method": "r²SCAN", "program": "dft", "energy_above_hull_meV_per_atom": 13, "magnetic_order": "none"}, "notes_on_the_results": {"notes": ["A vibration at Γ is imaginary, at 128i cm⁻¹, so the crystal would distort. That vibration's kinetic energy is 77% O and 18% F. The model can't be solved with that vibration. ε∞, which doesn't depend on the vibrations, is 4.17.", "The remaining notes are on the crystal's structure and ground state.", "Without spin–orbit coupling, a wide gap in r²SCAN of an oxide of Bi is typically within about 10% of the measured edge of absorption."]}, "run_times": {"this_property": ["r²SCAN DFPT Γ-point phonons, permittivity and Born charges with their ground state (18 atoms, 80 k-points, further k-points of its own for the field's response): 31 s on 16 vCPUs (AMD EPYC).", "r²SCAN single point with band energies, 2 runs (18 atoms, 80 k-points): 16 s (bands at 42 k-points) and 18 s (bands at 49 k-points) on 4 vCPUs (AMD EPYC).", "Together these used 11 vCPU-minutes."]}}